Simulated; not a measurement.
{"formula": "CaZnAl2", "space_group": "Cmcm", "property": "plasma frequency and Fermi velocity", "method": {"name": "r²SCAN", "program": "The DFT code and BoltzTraP2 26.3.1", "known_error": "In our tests on 28 metals, its plasma frequencies missed the measured ones by 13% in the median and were mostly too high, most of all in the magnets Fe and FeSn, at 1.7 and 2.6 times the measured."}, "notes": ["BoltzTraP2 interpolated the bands from 308 irreducible k-points. The sums over the Fermi surface are at 300 K, without spin–orbit coupling. The plasma frequency is Drude's, unscreened. All electrons are taken to have one mean free path λ, which isn't calculated. Correlations that make electrons heavier are left out."], "values": {"plasma_frequency_eV": 4.0, "rms_fermi_velocity_1e5_m_per_s": 6.51, "resistivity_times_mean_free_path_1e-16_ohm_m2": 21.1, "lowest_plasma_frequency_eV": 2.65, "highest_plasma_frequency_eV": 5.4, "resistivity_times_mean_free_path_along_best_axis_1e-16_ohm_m2": 12.2, "resistivity_times_mean_free_path_along_worst_axis_1e-16_ohm_m2": 44.9}, "structure": {"cell": {"a": 4.289, "b": 16.492, "c": 9.19}, "sites": [["Ca", "4a", 0, 0, 0], ["Ca", "4c", 0, 0.1924, 0.25], ["Zn", "8f", 0, 0.355, 0.5254], ["Al", "4c", 0, 0.3917, 0.25], ["Al", "4c", 0, 0.5514, 0.25], ["Al", "8f", 0, 0.1947, 0.6024]], "relaxed_in": "r²SCAN", "starting_structure": "a calculated one from the Alexandria database"}, "ground_state": {"method": "r²SCAN", "program": "dft", "energy_above_hull_meV_per_atom": 40, "magnetic_order": "none"}, "notes_on_the_results": {"notes": ["The plasma frequency is 5.40 eV along a, 3.45 along c and 2.65 along b, with a root mean square of 4.00. On their own k-mesh, these sums have 0.29 states per eV and atom at the Fermi level.", "The resistivity times λ is 12.2 × 10⁻¹⁶ Ω m² along a, 26.2 along c and 44.9 along b, with a harmonic mean of 21.1."]}, "run_times": {"this_property": ["r²SCAN single point with band energies, 5 runs (16 atoms, 160 k-points): from 15 s (bands at 64 k-points) to 27 s (bands at 308 k-points) on 16 vCPUs, summing to 1.8 min.", "BoltzTraP2, band interpolation and Boltzmann transport, 3 runs (16 atoms, 8 bands): from 3 s (64 irreducible k-points) to 4 s (308 irreducible k-points) on 4 vCPUs (Intel Xeon), summing to 10 s.", "Together these used 29 vCPU-minutes."]}}